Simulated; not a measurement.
{"series": "A free film of ZrO2 with faces that come from the fluorite cube's {111}, 3 layers of cations thick, at its crystal's own lattice, bare", "what_changes": "the phase and its face", "about": "These values are gathered from the members' own records, and the series may have further members that aren't given here. A pair of members is compared in the methods that have both. The methods disagree on it if two put it in opposite orders, each by more than any stated margin, and it's otherwise too close to tell if one is within that margin. Signs are counted likewise. A percentage is null where the mean size is within the margin. Agreement between methods doesn't show that they're right.", "quantities": [{"quantity": "the mean surface energy of its two faces, in J/m²", "methods_and_checks": ["Single points, in VASP unless another code is named, on r²SCAN+rVV10 structures that the learned potential PET-MAD searched, at 0 K with static nuclei. One-shot HSE06 is HSE06's energy and levels on r²SCAN+rVV10's orbitals, without self-consistency. r²SCAN+rVV10's bare surface energies, as means over Wulff shapes, against 17 measured on oxides, nearly all by calorimetry on powders: 28% off on average (our mark is 25%), and 7 are too large in size; the changes between them are 79% off (mark 50%), and 37 of 49 go the right way. This missed our marks. The measurements disagree too: monoclinic ZrO2 has 3.45 J/m² by its heat of solution (Radha et al., 2009), and 1.93 by that of adsorbing water (Drazin and Castro, 2015). r²SCAN+rVV10's shifts of the outer atoms, against 18 from diffraction on TiO2, Al2O3, MgO and ZnO: 64% off on average (our mark is 40%), and 12 are too large in size; 16 of 18 have the right sign. This missed our marks. A search with twice the effort, from another seed, found a lower form, by over 0.02 J/m², in 0 of 40 bare films that keep their phase. The largest gain was 0.00 J/m², or 0% of their mean surface energy. The records give the forms so found, but a film with no such start may have missed as much."], "members": [{"member": "antipolar orthorhombic (Pbca), (211)", "r²SCAN+rVV10": 1.483, "r²SCAN": 1.246, "PBEsol": 1.195, "LDA": 1.436, "one-shot HSE06": 1.15}, {"member": "cubic (Fm-3m), (111)", "note": "It keeps its phase only while its symmetry is held.", "r²SCAN+rVV10": 1.275, "r²SCAN": 1.043, "PBEsol": 1.03, "LDA": 1.277, "one-shot HSE06": 0.976, "HSE06": 0.977}, {"member": "cubic P-43m (the rhombohedral R3m phase before any strain), (111)", "note": "It keeps its phase only while its symmetry is held. Its cut leaves two unlike faces.", "r²SCAN+rVV10": 1.387, "r²SCAN": 1.162, "PBEsol": 1.132, "LDA": 1.367, "one-shot HSE06": 1.086, "HSE06": 1.085}, {"member": "monoclinic (P2₁/c), (-111)", "r²SCAN+rVV10": 1.36, "r²SCAN": 1.142, "PBEsol": 1.084, "LDA": 1.295, "one-shot HSE06": 1.046, "HSE06": 1.045}, {"member": "monoclinic (P2₁/c), (111)", "r²SCAN+rVV10": 1.54, "r²SCAN": 1.323, "PBEsol": 1.266, "LDA": 1.502, "one-shot HSE06": 1.228, "HSE06": 1.227}, {"member": "non-polar orthorhombic (Pbcn), (111)", "note": "A film that we count as having left this phase is 0.32 J/m² lower in r²SCAN+rVV10. ZrO2's free Pbcn crystal isn't quite a minimum in r²SCAN+rVV10. Any faces with which it leaves its phase are passed over, so its faces needn't be those that it has at other thicknesses.", "r²SCAN+rVV10": 1.67, "r²SCAN": 1.454, "PBEsol": 1.361, "LDA": 1.598, "one-shot HSE06": 1.367, "HSE06": 1.364}, {"member": "polar orthorhombic (Pca2₁), (111)", "note": "Its faces have over 11 μC/cm² of uncancelled charge."}, {"member": "tetragonal (P4₂/nmc), (101)", "r²SCAN+rVV10": 1.447, "r²SCAN": 1.227, "PBEsol": 1.182, "LDA": 1.407, "one-shot HSE06": 1.149, "HSE06": 1.148}], "agreement": {"margin": 0.02, "all methods": {"on_each_member's_sign": {"agree": 7, "disagree": 0}, "on_each_pair's_order": {"agree": 18, "disagree": 0, "too_close_to_tell": 3}}, "r²SCAN against r²SCAN+rVV10": {"on_each_member's_sign": {"agree": 7, "disagree": 0}, "on_each_pair's_order": {"agree": 19, "disagree": 0, "too_close_to_tell": 2}, "mean_difference": -0.224, "mean_absolute_difference_as_percent_of_the_mean_size": 15.4, "mean_absolute_difference_in_changes_between_members_as_percent_of_their_mean_size": 6.1}, "PBEsol against r²SCAN+rVV10": {"on_each_member's_sign": {"agree": 7, "disagree": 0}, "on_each_pair's_order": {"agree": 20, "disagree": 0, "too_close_to_tell": 1}, "mean_difference": -0.273, "mean_absolute_difference_as_percent_of_the_mean_size": 18.8, "mean_absolute_difference_in_changes_between_members_as_percent_of_their_mean_size": 16.4}, "LDA against r²SCAN+rVV10": {"on_each_member's_sign": {"agree": 7, "disagree": 0}, "on_each_pair's_order": {"agree": 20, "disagree": 0, "too_close_to_tell": 1}, "mean_difference": -0.04, "mean_absolute_difference_as_percent_of_the_mean_size": 2.8, "mean_absolute_difference_in_changes_between_members_as_percent_of_their_mean_size": 19.6}, "one-shot HSE06 against r²SCAN+rVV10": {"on_each_member's_sign": {"agree": 7, "disagree": 0}, "on_each_pair's_order": {"agree": 20, "disagree": 0, "too_close_to_tell": 1}, "mean_difference": -0.309, "mean_absolute_difference_as_percent_of_the_mean_size": 21.3, "mean_absolute_difference_in_changes_between_members_as_percent_of_their_mean_size": 8.9}, "HSE06 against r²SCAN+rVV10": {"on_each_member's_sign": {"agree": 6, "disagree": 0}, "on_each_pair's_order": {"agree": 15, "disagree": 0}, "mean_difference": -0.306, "mean_absolute_difference_as_percent_of_the_mean_size": 21.1, "mean_absolute_difference_in_changes_between_members_as_percent_of_their_mean_size": 5.1}}}, {"quantity": "the film's energy over the compound's usual crystal, in meV per cation", "methods_and_checks": ["Single points, in VASP unless another code is named, on r²SCAN+rVV10 structures that the learned potential PET-MAD searched, at 0 K with static nuclei. One-shot HSE06 is HSE06's energy and levels on r²SCAN+rVV10's orbitals, without self-consistency. r²SCAN+rVV10's bare surface energies, as means over Wulff shapes, against 17 measured on oxides, nearly all by calorimetry on powders: 28% off on average (our mark is 25%), and 7 are too large in size; the changes between them are 79% off (mark 50%), and 37 of 49 go the right way. This missed our marks. The measurements disagree too: monoclinic ZrO2 has 3.45 J/m² by its heat of solution (Radha et al., 2009), and 1.93 by that of adsorbing water (Drazin and Castro, 2015). r²SCAN+rVV10's shifts of the outer atoms, against 18 from diffraction on TiO2, Al2O3, MgO and ZnO: 64% off on average (our mark is 40%), and 12 are too large in size; 16 of 18 have the right sign. This missed our marks. A search with twice the effort, from another seed, found a lower form, by over 0.02 J/m², in 0 of 40 bare films that keep their phase. The largest gain was 0.00 J/m², or 0% of their mean surface energy. The records give the forms so found, but a film with no such start may have missed as much."], "members": [{"member": "antipolar orthorhombic (Pbca), (211)", "r²SCAN+rVV10": 723.4, "r²SCAN": 630.2, "PBEsol": 607.1, "LDA": 706.8, "one-shot HSE06": 599.3}, {"member": "cubic (Fm-3m), (111)", "note": "It keeps its phase only while its symmetry is held.", "r²SCAN+rVV10": 730.7, "r²SCAN": 652.4, "PBEsol": 622.2, "LDA": 688.8, "one-shot HSE06": 628.0, "HSE06": 624.1}, {"member": "cubic P-43m (the rhombohedral R3m phase before any strain), (111)", "note": "It keeps its phase only while its symmetry is held. Its cut leaves two unlike faces.", "r²SCAN+rVV10": 739.4, "r²SCAN": 657.5, "PBEsol": 631.4, "LDA": 706.4, "one-shot HSE06": 636.4, "HSE06": 633.4}, {"member": "monoclinic (P2₁/c), (-111)", "r²SCAN+rVV10": 627.9, "r²SCAN": 527.3, "PBEsol": 500.4, "LDA": 597.9, "one-shot HSE06": 483.0, "HSE06": 482.5}, {"member": "monoclinic (P2₁/c), (111)", "r²SCAN+rVV10": 791.5, "r²SCAN": 680.0, "PBEsol": 650.8, "LDA": 772.0, "one-shot HSE06": 631.1, "HSE06": 630.7}, {"member": "non-polar orthorhombic (Pbcn), (111)", "note": "A film that we count as having left this phase is 0.32 J/m² lower in r²SCAN+rVV10. ZrO2's free Pbcn crystal isn't quite a minimum in r²SCAN+rVV10. Any faces with which it leaves its phase are passed over, so its faces needn't be those that it has at other thicknesses.", "r²SCAN+rVV10": 979.9, "r²SCAN": 854.8, "PBEsol": 842.2, "LDA": 999.4, "one-shot HSE06": 794.0, "HSE06": 796.0}, {"member": "polar orthorhombic (Pca2₁), (111)", "note": "Its faces have over 11 μC/cm² of uncancelled charge.", "r²SCAN+rVV10": 758.9, "r²SCAN": 665.1, "PBEsol": 638.9, "LDA": 735.6, "one-shot HSE06": 630.1, "HSE06": 629.7}, {"member": "tetragonal (P4₂/nmc), (101)", "r²SCAN+rVV10": 745.5, "r²SCAN": 660.3, "PBEsol": 637.8, "LDA": 720.0, "one-shot HSE06": 640.3, "HSE06": 638.2}], "agreement": {"margin": 3.0, "all methods": {"on_each_member's_sign": {"agree": 8, "disagree": 0}, "on_each_pair's_order": {"agree": 19, "disagree": 5, "too_close_to_tell": 4}}, "r²SCAN against r²SCAN+rVV10": {"on_each_member's_sign": {"agree": 8, "disagree": 0}, "on_each_pair's_order": {"agree": 27, "disagree": 0, "too_close_to_tell": 1}, "mean_difference": -96.2, "mean_absolute_difference_as_percent_of_the_mean_size": 12.6, "mean_absolute_difference_in_changes_between_members_as_percent_of_their_mean_size": 18.0}, "PBEsol against r²SCAN+rVV10": {"on_each_member's_sign": {"agree": 8, "disagree": 0}, "on_each_pair's_order": {"agree": 27, "disagree": 0, "too_close_to_tell": 1}, "mean_difference": -121.0, "mean_absolute_difference_as_percent_of_the_mean_size": 15.8, "mean_absolute_difference_in_changes_between_members_as_percent_of_their_mean_size": 15.2}, "LDA against r²SCAN+rVV10": {"on_each_member's_sign": {"agree": 8, "disagree": 0}, "on_each_pair's_order": {"agree": 26, "disagree": 1, "too_close_to_tell": 1}, "mean_difference": -21.3, "mean_absolute_difference_as_percent_of_the_mean_size": 3.4, "mean_absolute_difference_in_changes_between_members_as_percent_of_their_mean_size": 18.8}, "one-shot HSE06 against r²SCAN+rVV10": {"on_each_member's_sign": {"agree": 8, "disagree": 0}, "on_each_pair's_order": {"agree": 22, "disagree": 4, "too_close_to_tell": 2}, "mean_difference": -132.0, "mean_absolute_difference_as_percent_of_the_mean_size": 17.3, "mean_absolute_difference_in_changes_between_members_as_percent_of_their_mean_size": 34.3}, "HSE06 against r²SCAN+rVV10": {"on_each_member's_sign": {"agree": 7, "disagree": 0}, "on_each_pair's_order": {"agree": 16, "disagree": 3, "too_close_to_tell": 2}, "mean_difference": -134.0, "mean_absolute_difference_as_percent_of_the_mean_size": 17.5, "mean_absolute_difference_in_changes_between_members_as_percent_of_their_mean_size": 31.8}}}, {"quantity": "the film's gap, in eV", "methods_and_checks": ["Single points, in VASP unless another code is named, on r²SCAN+rVV10 structures that the learned potential PET-MAD searched, at 0 K with static nuclei. One-shot HSE06 is HSE06's energy and levels on r²SCAN+rVV10's orbitals, without self-consistency. The crystals' ionisation energies in HSE06, one-shot or self-consistent, against 9 from photoemission on oxides and GaN: 7% off on average (our mark is 10%), and 3 are too large in size; the changes between them are 71% off (mark 50%), and 24 of 27 go the right way. This missed our marks. A search with twice the effort, from another seed, found a lower form, by over 0.02 J/m², in 0 of 40 bare films that keep their phase. The largest gain was 0.00 J/m², or 0% of their mean surface energy. The records give the forms so found, but a film with no such start may have missed as much. One-shot gaps are wider than self-consistent ones by 10% in TiO2, 32% in CeO2, and within 5% of them in our other compounds that had both."], "members": [{"member": "antipolar orthorhombic (Pbca), (211)", "r²SCAN+rVV10": 3.94, "one-shot HSE06": 5.13}, {"member": "cubic (Fm-3m), (111)", "note": "It keeps its phase only while its symmetry is held.", "r²SCAN+rVV10": 4.16, "one-shot HSE06": 5.37, "HSE06": 5.26}, {"member": "cubic P-43m (the rhombohedral R3m phase before any strain), (111)", "note": "It keeps its phase only while its symmetry is held. Its cut leaves two unlike faces.", "r²SCAN+rVV10": 4.2, "one-shot HSE06": 5.45, "HSE06": 5.34}, {"member": "monoclinic (P2₁/c), (-111)", "r²SCAN+rVV10": 4.11, "one-shot HSE06": 5.3, "HSE06": 5.19}, {"member": "monoclinic (P2₁/c), (111)", "r²SCAN+rVV10": 4.2, "one-shot HSE06": 5.41, "HSE06": 5.31}, {"member": "non-polar orthorhombic (Pbcn), (111)", "note": "A film that we count as having left this phase is 0.32 J/m² lower in r²SCAN+rVV10. ZrO2's free Pbcn crystal isn't quite a minimum in r²SCAN+rVV10. Any faces with which it leaves its phase are passed over, so its faces needn't be those that it has at other thicknesses.", "r²SCAN+rVV10": 3.89, "one-shot HSE06": 5.09, "HSE06": 4.95}, {"member": "polar orthorhombic (Pca2₁), (111)", "note": "Its faces have over 11 μC/cm² of uncancelled charge.", "r²SCAN+rVV10": 3.71, "one-shot HSE06": 4.9, "HSE06": 4.75}, {"member": "tetragonal (P4₂/nmc), (101)", "r²SCAN+rVV10": 4.26, "one-shot HSE06": 5.49, "HSE06": 5.37}], "agreement": {"margin": 0.05, "all methods": {"on_each_member's_sign": {"agree": 8, "disagree": 0}, "on_each_pair's_order": {"agree": 22, "disagree": 0, "too_close_to_tell": 6}}, "one-shot HSE06 against r²SCAN+rVV10": {"on_each_member's_sign": {"agree": 8, "disagree": 0}, "on_each_pair's_order": {"agree": 22, "disagree": 0, "too_close_to_tell": 6}, "mean_difference": 1.21, "mean_absolute_difference_as_percent_of_the_mean_size": 29.8, "mean_absolute_difference_in_changes_between_members_as_percent_of_their_mean_size": 11.1}, "HSE06 against r²SCAN+rVV10": {"on_each_member's_sign": {"agree": 7, "disagree": 0}, "on_each_pair's_order": {"agree": 16, "disagree": 0, "too_close_to_tell": 5}, "mean_difference": 1.09, "mean_absolute_difference_as_percent_of_the_mean_size": 26.8, "mean_absolute_difference_in_changes_between_members_as_percent_of_their_mean_size": 18.2}}}, {"quantity": "the crystal's ionisation energy through the film's faces, as their mean, in eV", "methods_and_checks": ["Single points, in VASP unless another code is named, on r²SCAN+rVV10 structures that the learned potential PET-MAD searched, at 0 K with static nuclei. One-shot HSE06 is HSE06's energy and levels on r²SCAN+rVV10's orbitals, without self-consistency. The crystals' ionisation energies in HSE06, one-shot or self-consistent, against 9 from photoemission on oxides and GaN: 7% off on average (our mark is 10%), and 3 are too large in size; the changes between them are 71% off (mark 50%), and 24 of 27 go the right way. This missed our marks. A search with twice the effort, from another seed, found a lower form, by over 0.02 J/m², in 0 of 40 bare films that keep their phase. The largest gain was 0.00 J/m², or 0% of their mean surface energy. The records give the forms so found, but a film with no such start may have missed as much. One-shot gaps are wider than self-consistent ones by 10% in TiO2, 32% in CeO2, and within 5% of them in our other compounds that had both."], "members": [{"member": "antipolar orthorhombic (Pbca), (211)", "r²SCAN+rVV10": 7.42, "one-shot HSE06": 8.16}, {"member": "cubic (Fm-3m), (111)", "note": "It keeps its phase only while its symmetry is held.", "r²SCAN+rVV10": 7.14, "one-shot HSE06": 7.84, "HSE06": 7.8}, {"member": "cubic P-43m (the rhombohedral R3m phase before any strain), (111)", "note": "It keeps its phase only while its symmetry is held. Its cut leaves two unlike faces.", "r²SCAN+rVV10": 7.61, "one-shot HSE06": 8.34, "HSE06": 8.31}, {"member": "monoclinic (P2₁/c), (-111)", "r²SCAN+rVV10": 7.15, "one-shot HSE06": 7.88, "HSE06": 7.85}, {"member": "monoclinic (P2₁/c), (111)", "r²SCAN+rVV10": 7.22, "one-shot HSE06": 7.95, "HSE06": 7.91}, {"member": "non-polar orthorhombic (Pbcn), (111)", "note": "A film that we count as having left this phase is 0.32 J/m² lower in r²SCAN+rVV10. ZrO2's free Pbcn crystal isn't quite a minimum in r²SCAN+rVV10. Any faces with which it leaves its phase are passed over, so its faces needn't be those that it has at other thicknesses.", "r²SCAN+rVV10": 7.44, "one-shot HSE06": 8.2, "HSE06": 8.19}, {"member": "polar orthorhombic (Pca2₁), (111)", "note": "Its faces have over 11 μC/cm² of uncancelled charge."}, {"member": "tetragonal (P4₂/nmc), (101)", "r²SCAN+rVV10": 7.6, "one-shot HSE06": 8.31, "HSE06": 8.28}], "agreement": {"margin": 0.05, "all methods": {"on_each_member's_sign": {"agree": 7, "disagree": 0}, "on_each_pair's_order": {"agree": 18, "disagree": 0, "too_close_to_tell": 3}}, "one-shot HSE06 against r²SCAN+rVV10": {"on_each_member's_sign": {"agree": 7, "disagree": 0}, "on_each_pair's_order": {"agree": 18, "disagree": 0, "too_close_to_tell": 3}, "mean_difference": 0.729, "mean_absolute_difference_as_percent_of_the_mean_size": 9.9, "mean_absolute_difference_in_changes_between_members_as_percent_of_their_mean_size": 9.5}, "HSE06 against r²SCAN+rVV10": {"on_each_member's_sign": {"agree": 6, "disagree": 0}, "on_each_pair's_order": {"agree": 13, "disagree": 0, "too_close_to_tell": 2}, "mean_difference": 0.697, "mean_absolute_difference_as_percent_of_the_mean_size": 9.5, "mean_absolute_difference_in_changes_between_members_as_percent_of_their_mean_size": 13.3}}}, {"quantity": "the mean surface stress, in N/m", "methods_and_checks": ["Single points, in VASP unless another code is named, on r²SCAN+rVV10 structures that the learned potential PET-MAD searched, at 0 K with static nuclei. One-shot HSE06 is HSE06's energy and levels on r²SCAN+rVV10's orbitals, without self-consistency. It hasn't been checked against measurements. A search with twice the effort, from another seed, found a lower form, by over 0.02 J/m², in 0 of 40 bare films that keep their phase. The largest gain was 0.00 J/m², or 0% of their mean surface energy. The records give the forms so found, but a film with no such start may have missed as much."], "members": [{"member": "antipolar orthorhombic (Pbca), (211)", "r²SCAN+rVV10": 3.6}, {"member": "cubic (Fm-3m), (111)", "note": "It keeps its phase only while its symmetry is held.", "r²SCAN+rVV10": 5.64}, {"member": "cubic P-43m (the rhombohedral R3m phase before any strain), (111)", "note": "It keeps its phase only while its symmetry is held. Its cut leaves two unlike faces.", "r²SCAN+rVV10": 5.34}, {"member": "monoclinic (P2₁/c), (-111)", "r²SCAN+rVV10": 2.89}, {"member": "monoclinic (P2₁/c), (111)", "r²SCAN+rVV10": 3.21}, {"member": "non-polar orthorhombic (Pbcn), (111)", "note": "A film that we count as having left this phase is 0.32 J/m² lower in r²SCAN+rVV10. ZrO2's free Pbcn crystal isn't quite a minimum in r²SCAN+rVV10. Any faces with which it leaves its phase are passed over, so its faces needn't be those that it has at other thicknesses.", "r²SCAN+rVV10": 3.53}, {"member": "polar orthorhombic (Pca2₁), (111)", "note": "Its faces have over 11 μC/cm² of uncancelled charge."}, {"member": "tetragonal (P4₂/nmc), (101)", "r²SCAN+rVV10": 4.99}]}]}